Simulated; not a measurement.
{"formula": "AcAl3(BO3)4", "space_group": "R32", "property": "orbital make-up of the electronic states", "method": {"name": "r²SCAN, with Löwdin's projections of the states", "program": "our DFT code", "known_error": "In our tests on 61 crystals, our DFT code and VASP agreed within 0.05 eV on a centre and 1 point on a share nine times in ten, but another choice of orbitals often changes a share by 10 to 60% of itself, and typically moves a centre by 0.1 eV, or by 0.3 for an early metal's d and 0.7 for a metal's p."}, "notes": ["Our DFT code projects the states on free atoms' orbitals, made orthogonal by Löwdin's method, and our own script averages over energy, so counts and shares are approximate.", "A shell's centre is the mean energy of the middle 80% of its filled states, over all its element's atoms, and its marks are the means around their 10% and 90% points. Its count includes its share of the bonds, so a formally empty shell has one too.", "What a shell has below the lowest energy that is counted, as in the 2s bands of N, O and F, is left out, so its count can be short.", "Energies are from the valence-band top, and states are counted down to −12 eV. A shell may have gaps between its marks, so its centre is a mean and needn't be a level. Weight in a distant band can pull a mark far out, and the centre too.", "The shares of the highest filled and the lowest empty state are means over any states that are degenerate with them. Those within 0.3 eV can differ, since a flatter band nearby can outweigh that state.", "The rest of the states lies in shells that aren't named, such as most elements' outer s, or in no orbital, as between the atoms. Most metals' empty p shells aren't projected on, so their neighbours' counts and shares take in part of that weight.", "The d shell of Ac is wide enough to take in part of the neighbours' states, so its weight in the filled states can be too high.", "The f shell of Ac is empty in the free atom, so its count is mixed in from other states, and its weight in the filled states depends much on the projection.", "r²SCAN puts the empty f levels of Ac too low, so their share of the lowest empty states can be too high.", "The values leave out spin–orbit coupling.", "The remaining notes are on the crystal's structure and ground state.", "The gap in r²SCAN is typically 20 to 30% too narrow, by our tests."], "structure": {"cell": {"a": 9.413, "c": 7.45}, "sites": [["Al", "9d", 0.5568, 0, 0], ["Ac", "3a", 0, 0, 0], ["B", "3b", 0, 0, 0.5], ["B", "9e", 0.4385, 0, 0.5], ["O", "9e", 0.5877, 0, 0.5], ["O", "9e", 0.8515, 0, 0.5], ["O", "18f", 0.0351, 0.2251, 0.1988]], "relaxed_in": "r²SCAN", "starting_structure": "a calculated one from the Alexandria database"}, "values": {"filled_shells": {"Al 3p": {"electrons_per_atom": 0.7, "centre_eV": -4.84, "lower_mark_eV": -7.3, "upper_mark_eV": -2.2}, "Ac 6d": {"electrons_per_atom": 1.0, "centre_eV": -3.47, "lower_mark_eV": -6.6, "upper_mark_eV": -1.4}, "Ac 5f": {"electrons_per_atom": 0.4, "centre_eV": -3.03, "lower_mark_eV": -6.9, "upper_mark_eV": -1.0}, "B 2p": {"electrons_per_atom": 1.0, "centre_eV": -4.94, "lower_mark_eV": -6.8, "upper_mark_eV": -2.7}, "O 2p": {"electrons_per_atom": 4.9, "centre_eV": -3.27, "lower_mark_eV": -6.8, "upper_mark_eV": -0.9}}, "shares_within_0.3_eV_of_the_valence_band_top_percent": {"O 2p": 95, "B 2p": 1, "Ac 6d": 1, "the rest": 2}, "shares_within_0.3_eV_of_the_conduction_band_bottom_percent": {"B 2p": 37, "Ac 6d": 34, "O 2p": 12, "Al 3p": 3, "Ac 5f": 3, "the rest": 11}, "shares_of_the_highest_filled_state_percent": {"O 2p": 95, "the rest": 4}, "shares_of_the_lowest_empty_state_percent": {"B 2p": 39, "Ac 6d": 30, "O 2p": 9, "Ac 5f": 5, "Al 3p": 2, "the rest": 15}}, "ground_state": {"method": "r²SCAN", "program": "our DFT code", "energy_above_hull_meV_per_atom": 23, "magnetic_order": "none"}, "run_times": {"this_property": ["Our DFT code, r²SCAN single point with density of states (20 atoms, 5×5×5 k-mesh, 10×10×10 k-mesh for the density of states): 45 s on 16 vCPUs (Intel Xeon)."]}}